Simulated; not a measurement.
{"formula": "KBa2O", "space_group": "Cmme", "property": "relaxed structure and formation energy", "method": {"name": "r²SCAN+rVV10", "program": "dft"}, "notes": ["A learned potential took the relaxation's first steps, and DFT finished it. No distortion of lower symmetry was looked for, except any that an order of spins or orbitals brings, so the crystal may be unstable against one.", "The states at the Fermi level are averaged over about 0.1 eV.", "The formation energy is relative to bcc K, bcc Ba and O₂ molecules."], "values": {"formation_energy_eV_per_atom": -1.409, "cohesive_energy_eV_per_atom": 3.47, "band_gap_eV": 0.0, "states_at_fermi_level_per_eV_per_atom": 0.55, "unenhanced_sommerfeld_coefficient_mJ_per_K2_per_mol_of_atoms": 1.3, "density_g_per_cm3": 2.47, "volume_Å3_per_atom": 55.36, "magnetic_order": "ferrimagnetic", "kind_of_order_is_decided_in_this_method": true, "net_moment_μB_per_formula_unit": 0.17, "dimensions_of_bonding": 3, "is_polar": false, "nearest_neighbours_Å": {"Ba–O": 2.49, "K–K": 4.53}, "neighbours": {"K": "4 K (2 at 4.53 and 2 at 4.81 Å) and 6 Ba (2 at 4.87 and 4 at 4.96 Å)", "Ba": "2 O at 2.49 Å (81° apart), 6 Ba (1 at 3.79, 4 at 4.20 and 1 at 4.88 Å) and 3 K (1 at 4.87 and 2 at 4.96 Å)", "O": "4 Ba at 2.49 Å [OBa₄ tetrahedron, angles 99 to 115°]"}, "energy_above_hull_meV_per_atom": null}, "structure": {"cell": {"a": 6.464, "b": 20.31, "c": 6.747}, "sites": [["K", "4g", 0, 0.25, 0.2643], ["Ba", "8m", 0, 0.0661, 0.8017], ["O", "4a", 0.25, 0, 0]], "relaxed_in": "r²SCAN+rVV10", "before_relaxation": {"source": "a calculated one, made by putting other elements into a structure from the Materials Project or the Crystallography Open Database and relaxing it with the learned potential PET-OMat", "space_group": "Cmme", "cell": {"a": 6.596, "b": 19.405, "c": 6.932}, "sites": [["K", "4g", 0, 0.25, 0.2724], ["Ba", "8m", 0, 0.068, 0.799], ["O", "4a", 0.25, 0, 0]]}}, "notes_on_the_results": {"notes": ["The energy above the hull has no value, since the competing phases weren't searched for spins that no one atom holds, which could lower them too. Nor were the elements, so the formation energy may be too low.", "The spin density's absolute value adds up to 1.09 μB per formula unit, and the moments within atomic spheres, without their signs, to 0.05. Before it's relaxed, this state lies 15.4 meV per atom below the one without spin. DFT often gives a metal weak moments that the real one lacks, so this one's may not be real.", "The lowest antiferromagnetic state lies 3.8 meV per atom above this one, with the full k-points and before either is relaxed."], "on_the_method": {"known_error": "On compounds with a large volume per atom in our tests, it missed measured formation enthalpies by 0.06 eV per atom and volumes by 1.7% on average. Its competing phases and elements may have used any of our builds. Put on one zero, their energies agreed within 0.13 meV per atom in nine of ten, but about one magnetic run in fifty ended in another state."}}, "run_times": {"relaxation_and_ground_state": ["r²SCAN+rVV10 single point, 3 runs (8 atoms): from 7 s (72 k-points, light settings) to 41 s (72 k-points, spin-polarised, light settings) on 4 vCPUs, summing to 75 s.", "r²SCAN+rVV10 relaxation (8 atoms, 120 k-points, spin-polarised, 7 steps): 96 s on 16 vCPUs (Intel Xeon).", "r²SCAN+rVV10 relaxation (8 atoms, 216 k-points, 6 steps): 4 s on one H100 GPU.", "r²SCAN+rVV10 single point, 21 runs: from 12 s (8 atoms, 48 k-points, light settings) to 3.3 min (8 atoms, 216 k-points, spin-polarised) on 4 vCPUs (Intel Xeon), summing to 30 min.", "r²SCAN+rVV10 single point (16 atoms, 144 k-points, spin-polarised): 2.8 min on 16 vCPUs (Intel Xeon).", "r²SCAN+rVV10 relaxation (8 atoms, 100 k-points, spin-polarised, 7 steps): 3.2 min on 4 vCPUs (Intel Xeon).", "r²SCAN+rVV10 relaxation (8 atoms, 288 k-points, spin-polarised, 5 steps): 2.4 min on 16 vCPUs (Intel Xeon).", "r²SCAN+rVV10 single point with band energies (8 atoms, 288 k-points, bands at 110 k-points, spin-polarised): 2.8 min on 4 vCPUs (Intel Xeon).", "Together these used 4.3 vCPU-hours and 4 s of an H100."]}}